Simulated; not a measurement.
{"formula": "CdS", "space_group": "P6_3mc", "property": "refractive index and optical absorption", "method": {"name": "r²SCAN+rVV10 by independent particles, moved to HSE06's gap, without excitons, local fields, phonons or spin–orbit coupling", "program": "dft", "known_error": "In our tests on 54 crystals with direct gaps over 1.2 eV, it missed the refractive index measured below the gap by 3% on average, while Abbe numbers were about a quarter too high, and absorption near the edge was often only half the measured."}, "notes": ["The onsets share the error of HSE06's gap. In our tests on 150 semiconductors to which it gave 1 to 4 eV, HSE06 missed the measured gap by 0.3 eV on average, and was up to about 1 eV too narrow in ionic ones.", "The remaining notes are on the crystal's structure and ground state.", "The gap in r²SCAN+rVV10 is typically 20 to 30% too narrow, by our tests."], "structure": {"cell": {"a": 4.146, "c": 6.731}, "sites": [["Cd", "2b", "1/3", "2/3", 0], ["S", "2b", "1/3", "2/3", 0.3773]], "relaxed_in": "r²SCAN+rVV10", "starting_structure": "a measured one from the Crystallography Open Database"}, "values": {"refractive_index_at_long_wavelengths": 2.28, "electronic_permittivity": 5.21, "refractive_index_at_589_nm": 2.47, "refractive_index_at_589_nm_by_polarisation": {"across c": 2.47, "along c": 2.48}, "birefringence_at_long_wavelengths": 0.007, "birefringence_at_589_nm": 0.003, "abbe_number": null, "onset_of_direct_absorption_at_1_per_μm_eV": 2.26, "onset_above_band_gap_eV": 0.03, "onset_of_direct_absorption_at_10_per_μm_eV": 3.54, "direct_absorption_at_589_nm_per_μm": 0, "efficiency_of_an_ideal_solar_cell_0.5_μm_thick_by_direct_absorption_percent": 17.0}, "measured": ["The measured electronic permittivity is 5.25 (quoted by Riemelmoser et al., Nature Communications, 2026).", "The measured refractive index is 2.321, for light of 1,400 nm polarised along c, at room temperature (quoted by Durvasula and Murarka, GACIAC HB-84-01, 1984).", "The measured refractive index is 2.304, for light of 1,400 nm polarised in the basal plane, at room temperature (quoted by Durvasula and Murarka, GACIAC HB-84-01, 1984).", "An index that is measured with visible or near-infrared light lies above its long-wavelength limit, and the more so the nearer the light is to the gap.", "Measured: electronic permittivity 5.32 (wurtzite, 298 K).", "Measured: electronic permittivity 5.38.", "Measured: electronic permittivity 5.3.", "Measured: refractive index 2.529 (wurtzite).", "Measured: refractive index 2.43 (at 671 nm, in the basal plane).", "Measured: refractive index 2.511 (at 600 nm, along c, 295 K).", "Measured: refractive index 2.5 (visible spectrum).", "Measured: refractive index 2.44 (at 630 nm, in the basal plane).", "Measured: refractive index 2.336 (hexagonal, single crystal, at 1150 nm, along c).", "Measured: size of the birefringence 0.023 (cadmium yellow pigment).", "Measured: size of the birefringence 0.017 (single crystal, at 1400 nm).", "Measured: size of the birefringence 0.018 (single crystal, at 650 nm)."], "ground_state": {"method": "r²SCAN+rVV10", "program": "dft", "energy_above_hull_meV_per_atom": 0, "magnetic_order": "none"}, "notes_on_the_results": {"notes": ["Every transition is moved up by 0.62 eV, which makes the least direct gap 2.23 eV, as in HSE06. That is also its band gap.", "The transition across r²SCAN+rVV10's least direct gap, at Γ, is allowed: its Kane energy 2|p|²/m is 5.7 eV, as a mean over polarisations (8.5 across c and 0.00 along c). That is summed over the 2 transitions within about 0.03 eV of the lowest. Another strong transition lies only 0.04 eV higher, and isn't counted.", "The polarisations' onsets lie close together: their spread, from where one reaches 1 per μm to where all do, is 0.03 eV.", "Up to 9 eV, the mean ε₂, smoothed, has peaks of 6.7 at 5.4 eV, 9.0 at 7.7 eV and 7.9 at 8.8 eV.", "The mean index rises by 0.1295 from 656 to 486 nm, for an Abbe number of 11.4, which doesn't count, since the crystal absorbs at or near those wavelengths.", "Sunlight (AM1.5G) offers 10.1 mA/cm² above the band gap of 2.23 eV, of which a film 500 nm thick on a mirror, with no reflection at its front, absorbs 9.6. With only the radiative loss of a perfect absorber with that gap, a film's efficiency would be 17.0%."]}, "run_times": {"this_property": ["HSE06 single point (4 atoms, 144 k-points): 19 s on 16 vCPUs (Intel Xeon).", "r²SCAN+rVV10 single point with independent-particle optics, 2 runs (4 atoms, 245 k-points): 7 s (1 k-point for the optics, 8 empty bands) and 28 s (19 empty bands) on 4 vCPUs (Intel Xeon).", "Together these used 7.4 vCPU-minutes."]}}